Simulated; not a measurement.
{"formula": "Bi2FeInO6", "space_group": "R3", "property": "band gap and magnetic moments under pressure", "method": {"name": "r²SCAN+U (U = 2.5 eV on Fe), from cells of slightly less and more volume with the shape and atoms relaxed, at 0 K", "program": "dft", "known_error": "In our tests of r²SCAN on nine mostly stiff crystals without moments, the gap's dE/d ln V was on average 1.0 eV from the measured one and its dE/dP 7 meV per GPa, though a soft crystal's error per GPa can be many times that, and those tests say nothing of a magnet's slopes."}, "notes": ["The slopes leave out spin–orbit coupling, which can change them.", "The remaining notes are on the crystal's structure and ground state.", "In our tests on oxides, the gap in r²SCAN with a U missed measured ones by 0.5 eV on average, and was about as often too wide as too narrow.", "r²SCAN+U can choose the wrong magnetic order, or give one to a crystal that really has none."], "caution": "Some of these results are doubtful; see the notes after them.", "values": {"gap_slope_with_pressure_meV_per_GPa": -5.0, "gap_slope_with_log_volume_eV": 0.47, "least_direct_gap_slope_with_log_volume_eV": 0.65, "log_moment_slope_with_log_volume": 0.03, "hydrostatic_bulk_modulus_GPa": 94.3}, "structure": {"cell": {"a": 5.732, "c": 14.276}, "sites": [["Bi", "3a", 0, 0, 0], ["Bi", "3a", 0, 0, 0.4986], ["Fe", "3a", 0, 0, 0.2174], ["In", "3a", 0, 0, 0.7186], ["O", "9b", 0.0976, 0.3484, 0.2776], ["O", "9b", 0.0997, 0.7285, 0.7812]], "relaxed_in": "r²SCAN+U (U = 2.5 eV on Fe)", "starting_structure": "a calculated one from the Alexandria database"}, "ground_state": {"method": "r²SCAN+U", "program": "dft", "energy_above_hull_meV_per_atom": 38, "band_gap_eV": 2.61, "band_gap_with_spin_orbit_eV": 2.51, "magnetic_order": "antiferromagnetic"}, "notes_on_the_results": {"notes": ["With 2% less and more volume (steps of 0.02 in ln V), and the shape and atoms relaxed, in the same magnetic order, the pressure changes by +2.06 and −1.71 GPa, which is a bulk modulus of 94.3 GPa. Each 1% of volume changes a by 0.22% and c by 0.57%.", "The r²SCAN+U gap changes by −8 meV when squeezed and by +11 meV when stretched, so dE/d ln V is 0.47 eV and dE/dP is −5.0 meV per GPa.", "The least direct gap changes by −11 meV when squeezed and by +15 meV when stretched, so its dE/d ln V is 0.65 eV and its dE/dP is −6.9 meV per GPa.", "The integral of the spin density's size, which is 0.49 μB per atom, changes by −0.06% when squeezed and by +0.06% when stretched, so d ln m/d ln V is 0.03.", "A slope of under 1 eV in the volume is within the method's error, so even its sign is unsure."]}, "run_times": {"this_property": ["r²SCAN+U relaxation in a fixed cell, 11 runs (20 atoms, 150 k-points, spin-polarised): from 63 s to 2.1 min (both of those: 5 steps) on 16 vCPUs (AMD EPYC), summing to 16 min.", "r²SCAN+U single point with band energies, 3 runs (20 atoms, 150 k-points, spin-polarised): from 42 s (bands at 40 k-points) to 51 s (bands at 86 k-points) on 16 vCPUs (AMD EPYC), summing to 2.3 min.", "Together these used 4.9 vCPU-hours."]}}